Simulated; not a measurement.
{"formula": "LaMg2H7", "space_group": "P4_12_12", "property": "electric field gradients and quadrupole couplings", "method": {"name": "r²SCAN", "program": "dft", "known_error": "In our tests on 74 crystals, 83 quadrupole couplings of various elements lay typically 10% from the measured ones, and within 25% four times in five, though small ones can be far off."}, "notes": ["The gradients are for atoms at rest. Vzz is the tensor's principal value of largest size. A coupling is the size of eQVzz/h, for the isotope's tabulated quadrupole moment Q (Stone, IAEA, INDC(NDS)-0833, 2021). A site's number counts its element's sites in the structure's order.", "Our tests had no ²H.", "The remaining notes are on the crystal's structure and ground state.", "The gap in r²SCAN is typically 20 to 30% too narrow, by our tests."], "caution": "Some of these results are doubtful; see the notes after them.", "structure": {"cell": {"a": 6.334, "c": 9.542}, "sites": [["La", "4a", 0.2285, 0.2285, 0], ["Mg", "8b", 0.023, 0.7375, 0.8993], ["H", "4a", 0.7404, 0.7404, 0], ["H", "8b", 0.0337, 0.9684, 0.3793], ["H", "8b", 0.0635, 0.434, 0.8229], ["H", "8b", 0.1655, 0.699, 0.5059]], "relaxed_in": "r²SCAN", "starting_structure": "a calculated one from the Materials Project"}, "values": {"sites": {"La": {"Vzz_1e21_V_per_m2": 4.54, "asymmetry": 0.63, "Vzz_axis": "at 80° to the line to its nearest atom, an H", "isotope": "139La", "quadrupole_coupling_size_MHz": 22.6, "highest_NQR_line_MHz": 4.65}, "Mg": {"Vzz_1e21_V_per_m2": -0.5, "asymmetry": 0.76, "isotope": "25Mg", "quadrupole_coupling_size_MHz": 2.39, "highest_NQR_line_MHz": 0.657}, "H1": {"Vzz_1e21_V_per_m2": 0.172, "asymmetry": 0.03, "isotope": "2H", "quadrupole_coupling_size_MHz": 0.012, "highest_NQR_line_MHz": 0.009}, "H2": {"Vzz_1e21_V_per_m2": -0.39, "asymmetry": 0.89, "isotope": "2H", "quadrupole_coupling_size_MHz": 0.027, "highest_NQR_line_MHz": 0.026}, "H3": {"Vzz_1e21_V_per_m2": 0.086, "asymmetry": 0.39, "isotope": "2H", "quadrupole_coupling_size_MHz": 0.006, "highest_NQR_line_MHz": 0.005}, "H4": {"Vzz_1e21_V_per_m2": 0.145, "asymmetry": 0.76, "isotope": "2H", "quadrupole_coupling_size_MHz": 0.01, "highest_NQR_line_MHz": 0.009}}}, "ground_state": {"method": "r²SCAN", "program": "dft", "energy_above_hull_meV_per_atom": 0, "magnetic_order": "none"}, "notes_on_the_results": {"notes": ["Where the asymmetry is near 1, Vzz's sign and axis say little."]}, "run_times": {"this_property": ["r²SCAN single point with electric field gradients (40 atoms, 100 k-points): 8 s on 16 vCPUs (AMD EPYC)."]}}